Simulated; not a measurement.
{"formula": "NiRhF6", "space_group": "P312", "property": "refractive index and optical absorption", "method": {"name": "r²SCAN+U by independent particles, moved to HSE06's gap, without excitons, local fields, phonons or spin–orbit coupling", "program": "dft", "known_error": "We have no test on magnets, and in our tests on 54 other crystals with direct gaps over 1.2 eV, it missed the refractive index measured below the gap by 3% on average."}, "notes": ["HSE06 can hold up moments and open a false gap in a compound that is really a metal, as many with one d electron or a mixed valence are.", "The onsets share the error of HSE06's gap. In our tests on 44 magnetic insulators of 3d metals, HSE06 missed the measured gap, mostly an edge of absorption, by 0.7 eV on average, and was usually too wide.", "The remaining notes are on the crystal's structure and ground state.", "r²SCAN+U can choose the wrong magnetic order, or give one to a crystal that really has none."], "caution": "Some of these results are doubtful; see the notes after them.", "structure": {"cell": {"a": 4.813, "c": 4.571}, "sites": [["Ni", "1a", 0, 0, 0], ["Rh", "1d", "1/3", "2/3", 0.5], ["F", "6l", 0.0095, 0.3442, 0.2526]], "relaxed_in": "r²SCAN+U (U = 2.4 eV on Ni)", "starting_structure": "a calculated one from the Alexandria database"}, "values": {"refractive_index_at_long_wavelengths": 1.86, "electronic_permittivity": 3.46, "refractive_index_at_589_nm": 2.1, "refractive_index_at_589_nm_by_polarisation": {"across c": 2.06, "along c": 2.18}, "birefringence_at_long_wavelengths": 0.049, "birefringence_at_589_nm": 0.123, "abbe_number": null, "onset_of_direct_absorption_at_1_per_μm_eV": 2.07, "onset_above_band_gap_eV": 0.1, "onset_of_direct_absorption_at_10_per_μm_eV": 3.37, "direct_absorption_at_589_nm_per_μm": 2.2, "efficiency_of_an_ideal_solar_cell_0.5_μm_thick_by_direct_absorption_percent": 13.7}, "ground_state": {"method": "r²SCAN+U", "program": "dft", "energy_above_hull_meV_per_atom": 15, "magnetic_order": "ferromagnetic"}, "notes_on_the_results": {"notes": ["Every transition is moved up by 1.71 eV, which makes the least direct gap 2.06 eV, as in HSE06. The band gap in HSE06 is 1.97 eV, and without phonons nothing is absorbed between the two.", "The transition across r²SCAN+U's least direct gap, at M, is forbidden or nearly so: its Kane energy 2|p|²/m is under 0.01 eV. No transition at that point up to 3.0 eV higher has a mean Kane energy of 1 eV.", "The polarisations' onsets lie close together: their spread, from where one reaches 1 per μm to where all do, is 0.03 eV.", "Up to 9 eV, the mean ε₂, smoothed by 0.1 eV, has peaks of 0.85 at 2.3 eV, 2.3 at 3.5 eV, 3.2 at 4.8 eV and 2.9 at 6.4 eV.", "Light of 589 nm lies above the direct gap, so the index there is the real part of a complex one, which we haven't tested and which can change fast with the wavelength. The mean index doesn't rise from 656 nm to 486, where it is 1.97 and 1.83, so it has no Abbe number.", "Sunlight (AM1.5G) offers 15.2 mA/cm² above the band gap of 1.97 eV, of which a film 500 nm thick on a mirror, with no reflection at its front, absorbs 9.0 by direct transitions. With only the radiative loss of a perfect absorber with that gap, a film's efficiency would be 13.7%. That is as uncertain as the absorption near the edge.", "The shift exceeds the gap that it corrects, so the strength of the absorption near the edge is uncertain. Where that absorption is strong, the index is uncertain too, even at long wavelengths. In a magnet one shift for all transitions is crude, and those within an ion's own shell, which colour many such crystals, are missing.", "The remaining notes are on the crystal's structure and ground state.", "The crystal lies 15 meV per atom above another structure of this formula, one from the Materials Project in space group R-3.", "The crystal has moments on Rh, which has no U, and in our tests on such compounds the gap in r²SCAN+U was typically a third of HSE06's.", "The ground state leaves out spin–orbit coupling, which is strong on Rh, and can change or remove the moments, and with them the order and any gap."]}, "run_times": {"this_property": ["HSE06 single point (8 atoms, 96 k-points, spin-polarised): 15 s on 16 vCPUs (AMD EPYC).", "r²SCAN+U single point with independent-particle optics (8 atoms, 8×8×8 k-mesh, 72 bands, k·p interpolation between the k-points, spin-polarised): 70 s on 4 vCPUs (AMD EPYC).", "r²SCAN+U single point with independent-particle optics (8 atoms, 8×8×8 k-mesh, 1 k-point for the optics, 20 empty bands, spin-polarised): 55 s on 4 vCPUs (AMD EPYC).", "Together these used 12 vCPU-minutes."]}}